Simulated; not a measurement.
{"material": "amorphous Ni₆₁Ta₂₉Si₁₀", "nominal_atomic_percent": {"Ni": 61.0, "Si": 10.0, "Ta": 29.0}, "how_its_cells_were_made": "The learned potential PET-MAD-S 1.6 cooled 6 melts of about 100 atoms (starting temperature 2200 to 2700 K) at 25 to 30 K/ps, with its pressure corrected to DFT's, to 45% of their starting temperature, and then to 300 K in a few ps. VASP, in r²SCAN at one k-point, without spin, then relaxed each glass's atoms and volume at 0 K. So fast a quench leaves more disorder than a real glass has, and the composition may really crystallise or unmix.", "cell": "Number 1 of 6. One cell's values scatter about the glass's.", "atoms_in_the_cell": {"Ni": 60, "Si": 10, "Ta": 28}, "structure": {"method": "A learned potential's quench, relaxed in r²SCAN by VASP.", "cubic_cell_side_angstrom": 10.776, "positions_angstrom": {"Ni": [[4.25, 4.63, 5.64], [1.17, 10.46, 10.63], [3.8, 1.19, 8.38], [10.36, 8.68, 3.83], [9.58, 4.65, 4.2], [5.27, 1.87, 3.76], [2.12, 1.57, 2.23], [9.52, 1.89, 9.17], [0.06, 3.41, 7.79], [4.14, 3.54, 7.69], [7.2, 10.78, 0.97], [1.28, 7.13, 6.96], [5.61, 6.45, 9.94], [9.6, 6.63, 10.77], [10.17, 2.35, 5.64], [7.54, 5.06, 5.41], [8.6, 8.86, 10.7], [2.21, 3.31, 9.17], [3.37, 5.46, 2.53], [0.41, 0.21, 6.68], [8.37, 3.28, 7.19], [7.94, 6.95, 6.95], [5.85, 7.85, 7.75], [0.21, 6.64, 4.71], [5.36, 5.18, 1.29], [8.46, 7.17, 4.61], [6.59, 1.04, 5.87], [7.27, 2.87, 9.71], [6.29, 8.49, 3.19], [10.74, 8.58, 1.41], [7.0, 0.17, 3.65], [0.89, 4.09, 5.1], [8.11, 9.06, 8.19], [2.1, 8.12, 0.14], [6.15, 3.31, 6.0], [3.56, 8.16, 6.36], [4.26, 9.61, 8.17], [7.06, 6.17, 2.95], [3.28, 5.86, 10.66], [9.66, 0.25, 0.4], [10.17, 10.24, 8.81], [0.97, 5.1, 2.94], [1.79, 7.46, 2.77], [10.33, 4.49, 0.9], [8.21, 3.98, 2.32], [2.91, 10.7, 6.43], [9.89, 7.19, 8.39], [0.54, 2.13, 0.23], [0.09, 0.07, 2.53], [4.18, 2.97, 1.84], [5.55, 0.94, 10.18], [3.72, 9.89, 10.63], [4.29, 1.84, 5.9], [7.53, 5.1, 0.22], [9.51, 0.2, 4.6], [6.33, 10.65, 7.92], [1.15, 1.06, 4.55], [1.99, 4.74, 7.06], [3.89, 8.2, 3.84], [8.69, 1.33, 2.37]], "Si": [[7.74, 6.99, 9.26], [1.02, 6.38, 0.97], [0.06, 8.41, 10.0], [3.28, 0.6, 4.09], [7.16, 7.31, 1.03], [5.95, 2.13, 7.99], [3.85, 7.88, 9.57], [9.05, 2.63, 0.53], [0.96, 1.22, 8.84], [7.95, 0.24, 9.6]], "Ta": [[1.68, 9.17, 4.96], [8.59, 9.45, 2.48], [3.88, 6.08, 7.8], [2.04, 2.3, 6.67], [6.51, 2.37, 1.42], [6.08, 9.16, 10.13], [9.92, 5.45, 6.54], [2.05, 3.95, 0.96], [2.6, 6.23, 4.9], [5.63, 4.34, 3.6], [2.85, 3.28, 3.98], [4.43, 7.66, 1.46], [8.73, 0.75, 7.03], [2.26, 9.77, 2.1], [1.8, 9.27, 8.19], [10.05, 8.67, 6.38], [5.76, 6.89, 5.3], [6.56, 4.95, 7.89], [3.1, 1.42, 10.72], [7.95, 2.56, 4.43], [10.69, 2.68, 2.96], [1.15, 5.78, 9.14], [4.79, 3.82, 10.03], [7.57, 9.25, 5.64], [9.54, 6.48, 2.49], [9.24, 4.53, 9.32], [5.06, 9.92, 5.3], [4.93, 10.62, 2.11]]}}, "density": {"method": "The volume that VASP's r²SCAN gave after the learned potential's quench.", "known_error": "Against 31 measured amorphous metals it was 3% high on average, and its root-mean-square error in a change was 9%.", "g_per_cm3": 11.8}, "resistivity": {"method": "Calculated by the Kubo–Greenwood formula, in r²SCAN without spin, by our plane-wave PAW DFT code, at 500 eV on a shifted 3×3×3 mesh. The formula's delta function is broadened to a half-width of 0.1 eV at 1/e of its height. The conductivity is averaged over the axes. The structure is VASP's relaxed one, with no thermal motion, so the temperature enters only by the Fermi function. Spin–orbit coupling, localisation beyond the cell, and a real sample's impurities, voids and surfaces are left out.", "known_error": "It narrowly missed our bar on 93 measured amorphous metals with under 40% of Mn, Fe and Co. It was about 10% low on average, and the root-mean-square error of the logarithm was 26% (32% among films), against 53% for one constant. By a split made afterwards, the 71 that are based on transition metals give 21% against 28%, with 83% of clearly different pairs in the right order, where our bar is 85%. All ten that measure over 300 µΩ cm came out at 0.4 to 0.7 of that. Only one of the 93 held nitrogen, and none was a boride or phosphide of an early transition metal.", "at_300_k_microohm_cm": 191.0, "at_other_broadenings_microohm_cm": {"0.05 eV": 189.0, "0.2 eV": 184.0, "0.4 eV": 177.0}, "notes_on_the_results": {"cautions": ["Among the checked alloys that were calculated at 100 to 200 µΩ cm, one constant did as well as this method (22%), so a small difference from another such alloy may not be real."]}}, "density_of_states": {"method": "Our sums over the same levels, in r²SCAN without spin, by our plane-wave PAW DFT code, each broadened by exp(−x²/s²) with s = 0.15 eV, and counting both spins.", "known_error": "It wasn't checked against measurements. A measured Sommerfeld coefficient is larger than the bare one, by the electrons' coupling to vibrations and spins.", "at_the_fermi_level_per_ev_and_atom": 0.68}, "run_times": ["r²SCAN ground state and Kubo–Greenwood sums in our DFT code (98 atoms): 254 s on 16 vCPUs (AMD EPYC)."]}